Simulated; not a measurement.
{"formula": "Cu3Sb(PO4)4", "space_group": "Pm", "property": "band gap", "method": {"name": "HSE06, without phonons or spin–orbit coupling, but for the values that name the coupling", "program": "dft", "known_error": "In our tests on nine magnetic oxides of copper, HSE06's gap was always wider than the measured one, by 1.4 eV on average."}, "notes": ["Whether the gap is direct is judged in the zone of the magnetic cell, which is twice as large as the crystal's primitive cell and folds its bands.", "HSE06 can hold up moments and open a false gap in a compound of more than divalent copper that is really a metal.", "That is with the moments along c, and is only an estimate, since a magnet's band edges may be other states in the two methods.", "The remaining notes are on the crystal's structure and ground state.", "r²SCAN can choose the wrong magnetic order, or give one to a crystal that really has none."], "caution": "The crystal's structure or ground state is in some doubt; see the notes after the results.", "structure": {"cell": {"a": 4.796, "b": 5.853, "c": 9.66, "beta": 91.62}, "sites": [["Cu", "1a", 0, 0, 0], ["Cu", "1a", 0.3223, 0, 0.518], ["Cu", "1b", 0.5251, 0.5, 0.9532], ["Sb", "1b", 0.8661, 0.5, 0.4404], ["P", "1a", 0.5413, 0, 0.822], ["P", "1a", 0.8269, 0, 0.3087], ["P", "1b", 0.0574, 0.5, 0.1279], ["P", "1b", 0.3059, 0.5, 0.6389], ["O", "1a", 0.1341, 0, 0.3453], ["O", "1a", 0.2289, 0, 0.8425], ["O", "1a", 0.5814, 0, 0.6646], ["O", "1a", 0.7576, 0, 0.1576], ["O", "1b", 0.1279, 0.5, 0.2923], ["O", "1b", 0.2814, 0.5, 0.7908], ["O", "1b", 0.6129, 0.5, 0.5963], ["O", "1b", 0.7414, 0.5, 0.1198], ["O", "2c", 0.1991, 0.2909, 0.066], ["O", "2c", 0.1379, 0.3029, 0.5615], ["O", "2c", 0.702, 0.2035, 0.8915], ["O", "2c", 0.6792, 0.2114, 0.3831]], "relaxed_in": "r²SCAN", "starting_structure": "a calculated one from the Materials Project"}, "values": {"band_gap_eV": 1.37, "gap_type": "indirect, but nearly direct", "least_direct_gap_eV": 1.39, "band_gap_with_spin_orbit_eV": 1.36}, "ground_state": {"method": "r²SCAN", "program": "dft", "energy_above_hull_meV_per_atom": 81, "band_gap_eV": 0.3, "band_gap_with_spin_orbit_eV": 0.29, "magnetic_order": "antiferromagnetic"}, "notes_on_the_results": {"notes": ["The gap with spin–orbit coupling is HSE06's, less the 0.01 eV that the coupling takes from the gap in r²SCAN on this structure.", "The coupling changes the ground state's gap by at most a third, and on average narrows its direct gaps by under a third of the least one, so the bands are taken not to be inverted by it.", "The remaining notes are on the crystal's structure and ground state.", "In its magnetic order, a distortion strains the crystal by up to 0.4% and shifts atoms by up to 0.06 Å, which is averaged out in the structure that is given.", "The ground state's band edges weren't searched for again with spin–orbit coupling, so its gap with that may be too wide."]}, "run_times": {"this_property": ["HSE06 single point with band energies (48 atoms, 20 k-points, bands at 7 k-points, spin-polarised): 2.8 min on 32 vCPUs (AMD EPYC)."]}}